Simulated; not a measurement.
{"formula": "TlCaErBr6", "space_group": "P-31c", "property": "band gap", "method": {"name": "HSE06, without phonons or spin–orbit coupling, but for the values that name the coupling", "program": "our DFT code", "known_error": "In our tests on ten halides of Tl or Pb, HSE06 without spin–orbit coupling missed the measured gap by 0.3 eV on average, either way."}, "notes": ["Real 4f levels can lie within the gap, and absorb light below it.", "In our tests on five halides of Tl or Pb, HSE06's gap with the coupling was 0.4 to 1.0 eV narrower than the measured one.", "The remaining notes are on the crystal's structure and ground state.", "Er is calculated as trivalent, with its 4f electrons held in the core, so their moment and levels are left out. Its PAW file is pslibrary's, regenerated with an added f projector that was set by agreement with VASP.", "The ground state's values with spin–orbit coupling are our DFT code's without it, plus the changes that VASP finds in r²SCAN, since our DFT code can't add it with our PAW files that hold 4f electrons in the core."], "caution": "The crystal's structure or ground state is in some doubt; see the notes after the results.", "structure": {"cell": {"a": 7.331, "c": 13.657}, "sites": [["Tl", "2b", 0, 0, 0], ["Ca", "2c", "1/3", "2/3", 0.25], ["Er", "2d", "2/3", "1/3", 0.25], ["Br", "12i", 0.0117, 0.378, 0.6317]], "relaxed_in": "r²SCAN+rVV10", "starting_structure": "a calculated one from the Alexandria database"}, "values": {"band_gap_eV": 4.64, "gap_type": "indirect", "valence_top_at": "Γ", "conduction_bottom_at": "M", "least_direct_gap_eV": 4.86, "least_direct_gap_at": "Γ", "band_gap_with_spin_orbit_eV": 4.43, "least_direct_gap_with_spin_orbit_eV": 4.48}, "ground_state": {"method": "r²SCAN+rVV10", "program": "our DFT code", "energy_above_hull_meV_per_atom": 19, "band_gap_eV": 4.07, "band_gap_with_spin_orbit_eV": 3.86, "magnetic_order_without_4f_moments": "none"}, "notes_on_the_results": {"notes": ["The gap with spin–orbit coupling is HSE06's, less the 0.21 eV that the coupling takes from the gap in VASP's r²SCAN on this structure. That is only an estimate, and may be too wide, since VASP's band edges weren't searched for. The least direct gap with it is estimated in the same way. The coupling can't be added in our DFT code, since our PAW files with 4f electrons in the core are only scalar-relativistic.", "The remaining notes are on the crystal's structure and ground state.", "The ground state's band edges weren't searched for again with spin–orbit coupling, so its gap with that may be too wide."]}, "run_times": {"this_property": ["Our DFT code, HSE06 single point with band energies (18 atoms, 12 k-points, bands at 2 k-points): 2.4 min on 16 vCPUs (Intel Xeon)."]}}